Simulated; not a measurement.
{"formula": "Rb3Hg2Br5Cl2", "space_group": "I4/mmm", "property": "relaxed structure and formation energy", "method": {"name": "r²SCAN+rVV10", "program": "dft"}, "notes": ["A learned potential took the relaxation's first steps, and DFT finished it. No distortion of lower symmetry was looked for, except any that an order of spins or orbitals brings, so the crystal may be unstable against one.", "The values with spin–orbit coupling rest on a further run, with no atom moved. All the others leave it out.", "The hull is built from a list of measured and predicted phases of these elements, in the same method. Most of those were relaxed by a learned potential and then loosely by DFT, which in a few left the potential's cell as it was.", "A label such as Rb1 counts that element's sites, in the structure's order.", "The formation energy is relative to bcc Rb, solid Hg, solid Br₂ and Cl₂ molecules.", "Our list of phases has no other structure of this formula, so none was compared."], "caution": "Some of these results are doubtful; see the notes after them.", "structure": {"cell": {"a": 5.535, "c": 26.81}, "sites": [["Rb", "2a", 0, 0, 0], ["Rb", "4e", 0, 0, 0.1799], ["Hg", "4e", 0, 0, 0.395], ["Br", "2b", 0, 0, 0.5], ["Br", "8g", 0, 0.5, 0.0968], ["Cl", "4e", 0, 0, 0.2989]], "relaxed_in": "r²SCAN+rVV10", "before_relaxation": {"source": "a calculated one from the Alexandria database", "space_group": "I4/mmm", "cell": {"a": 5.682, "c": 27.251}, "sites": [["Rb", "2a", 0, 0, 0], ["Rb", "4e", 0, 0, 0.1804], ["Hg", "4e", 0, 0, 0.3952], ["Br", "2b", 0, 0, 0.5], ["Br", "8g", 0, 0.5, 0.0979], ["Cl", "4e", 0, 0, 0.2995]]}}, "values": {"formation_energy_eV_per_atom": -1.337, "energy_above_hull_meV_per_atom": 55, "cohesive_energy_eV_per_atom": 2.5, "band_gap_eV": 0.29, "gap_is_direct": false, "least_direct_gap_eV": 1.34, "density_g_per_cm3": 4.56, "volume_Å3_per_atom": 34.22, "magnetic_order": "none", "formation_energy_with_spin_orbit_eV_per_atom": -1.332, "band_gap_with_spin_orbit_eV": 0.24, "least_direct_gap_with_spin_orbit_eV": 1.19, "dimensions_of_bonding": 3, "is_polar": false, "nearest_neighbours_Å": {"Hg–Cl": 2.57, "Hg–Br": 2.78, "Rb–Cl": 3.19, "Rb–Br": 3.55}, "neighbours": {"Rb1": "12 Br (8 at 3.79 and 4 at 3.91 Å) [RbBr₁₂ cuboctahedron]", "Rb2": "5 Cl (1 at 3.19 and 4 at 3.95 Å) and 4 Br at 3.55 Å", "Hg": "1 Cl at 2.57 Å and 5 Br (4 at 2.78 and 1 at 2.82 Å) [HgClBr₅ octahedron, angles 85 to 95°]", "Br1": "2 Hg at 2.82 Å (180° apart) and 4 Rb at 3.91 Å", "Br2": "2 Hg at 2.78 Å (171° apart) and 4 Rb (2 at 3.55 and 2 at 3.79 Å)", "Cl": "1 Hg at 2.57 Å and 5 Rb (1 at 3.19 and 4 at 3.95 Å)"}, "lowest_mixture_of_other_formulas": [{"formula": "RbHgBr3", "space_group": "Pnma", "share_of_atoms": 0.694, "formation_energy_eV_per_atom": -1.157, "structure_is_by_analogy": true}, {"formula": "Rb4HgCl6", "space_group": "R-3c", "share_of_atoms": 0.306, "formation_energy_eV_per_atom": -1.927, "structure_is_by_analogy": true}], "energy_above_that_mixture_meV_per_atom": 55}, "notes_on_the_results": {"notes": ["With a gap as narrow as this crystal's, r²SCAN+rVV10 can put the wrong valley lowest, as it does in Ge.", "Through its 5 Br and 1 Cl, Hg shares corners with 5 Hg (Hg–Br–Hg 171 to 180°). That count leaves out Rb.", "No moments survive from a start with parallel spins.", "The band gap is indirect, from the zone-boundary point k = (0.5, 0.5, 0.5) to Γ. The least direct gap lies at Γ. Here k is in the reciprocal axes of the conventional cell.", "In r²SCAN+rVV10, a gap as narrow as this crystal's is often half the real one, or less."], "on_the_method": {"known_error": "On compounds with a large volume per atom in our tests, it missed measured formation enthalpies by 0.06 eV per atom and volumes by 1.7% on average. Its competing phases and elements may have used any of our builds. Put on one zero, their energies agreed within 0.13 meV per atom in nine of ten, but about one magnetic run in fifty ended in another state."}}, "run_times": {"relaxation_and_ground_state": ["The learned potential PET-MAD, first guess at the structure, which DFT may not use (12 atoms): 9 s on 4 vCPUs (Intel Xeon).", "r²SCAN+rVV10 single point, 4 runs (12 atoms): from 19 s (49 k-points) to 38 s (200 k-points) on 4 vCPUs (Intel Xeon), summing to 1.7 min.", "r²SCAN+rVV10 relaxation (12 atoms, 75 k-points, 7 steps): 12 s on 16 vCPUs (Intel Xeon).", "r²SCAN+rVV10 single point with band energies (12 atoms, 64 k-points, bands at 51 k-points): 4 s on 16 vCPUs (AMD EPYC).", "r²SCAN+rVV10 single point with band energies (12 atoms, 64 k-points, bands at 14 k-points): 24 s on 4 vCPUs (Intel Xeon).", "r²SCAN+rVV10+SOC single point with band energies (12 atoms, 49 k-points, bands at 8 k-points): 12 s on 16 vCPUs (Intel Xeon).", "Together these used 17 vCPU-minutes."]}}